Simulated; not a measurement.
{"formula": "K2Na2HgAs2", "space_group": "R-3m", "property": "band gap", "method": {"name": "HSE06, without phonons or spin–orbit coupling, but for the values that name the coupling", "program": "dft", "known_error": "In our tests on 150 semiconductors to which it gave 1 to 4 eV, HSE06 missed the measured gap by 0.3 eV on average, and was up to about 1 eV too narrow in ionic ones."}, "notes": ["The change that spin–orbit coupling makes to the gap is from HSE06 made self-consistent with it.", "In our tests on 16 gaps under 4 eV, HSE06 with the coupling was 0.2 eV narrower than measured on average, and it can be 1 eV narrower in an ionic crystal."], "structure": {"cell": {"a": 5.29, "c": 28.356}, "sites": [["K", "6c", 0, 0, 0.2053], ["Na", "6c", 0, 0, 0.3926], ["Hg", "3a", 0, 0, 0], ["As", "6c", 0, 0, 0.0871]], "relaxed_in": "r²SCAN+rVV10", "starting_structure": "a calculated one from the Open Quantum Materials Database"}, "values": {"band_gap_eV": 1.35, "gap_type": "direct", "valence_top_at": "Γ", "conduction_bottom_at": "Γ", "least_direct_gap_eV": 1.35, "band_gap_with_spin_orbit_eV": 1.26, "least_direct_gap_with_spin_orbit_eV": 1.26}, "ground_state": {"method": "r²SCAN+rVV10", "program": "dft", "energy_above_hull_meV_per_atom": 28, "band_gap_eV": 1.03, "band_gap_with_spin_orbit_eV": 0.94, "magnetic_order": "none"}, "run_times": {"this_property": ["HSE06 single point with band energies (7 atoms, 64 k-points, bands at 2 k-points): 23 s on 16 vCPUs (Intel Xeon).", "HSE06 single point (7 atoms, 25 k-points): 12 s on 16 vCPUs (AMD EPYC).", "HSE06+SOC single point (7 atoms, 25 k-points): 29 s on 16 vCPUs (Intel Xeon).", "Together these used 17 vCPU-minutes."]}}